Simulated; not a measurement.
{"formula": "In3Ga2Sn2", "space_group": "C2/m", "property": "optical response and colour of a metal", "method": {"name": "r²SCAN", "program": "dft", "known_error": "In our tests on 21 metals, its reflectance near 633 nm missed the measured one by 4 percentage points in the median, but by 19 to 28 in copper, TiN and AuAl₂, and in an earlier test by 38 in VN."}, "notes": ["The spectrum is that of independent particles, without local fields or spin–orbit coupling. The free electrons' damping isn't calculated, but taken as 0.1 eV. The transitions between bands are smeared by 0.1 eV, and their lifetimes, which would smooth peaks and dips, are left out.", "A reflectance is a flat surface's at normal incidence, and the colour is that of its mirror reflection in daylight. They and ε are means over polarisations. The film is free-standing and has that mean ε, and the sunlight is AM1.5G. The sphere is far smaller than the wavelength, and a value for a range is a mean over photon energy.", "The lowest plasmon is taken as the first energy at which ε₁ rises through zero with an ε₂ under 2, or under 5 if that zero is sharp. The strongest peak of energy loss can lie far higher. Over 8 eV ε₁ often grazes zero, so the plasmon can be many eV wide, and another zero could have counted. Its energy hasn't been tested against measurement.", "The remaining notes are on the crystal's structure and ground state.", "r²SCAN puts grey tin, the reference for Sn, about 0.1 eV per atom too far below white tin, the metal (against the real difference in Mehl et al., arXiv:2010.07168). So a metal's formation energy can be about 0.1 eV too high for each Sn atom, as our fit to measured intermetallics also finds, with a wide scatter. That changes its energy above the hull only where elemental Sn is a competing phase."], "caution": "The crystal's structure or ground state is in some doubt; see the notes after the results.", "structure": {"cell": {"a": 11.954, "b": 4.2, "c": 7.252, "beta": 73.44}, "sites": [["In", "2a", 0, 0, 0], ["In", "4i", 0.3678, 0, 0.8083], ["Ga", "4i", 0.0864, 0, 0.567], ["Sn", "4i", 0.3106, 0, 0.2723]], "relaxed_in": "r²SCAN", "starting_structure": "a calculated one from the Alexandria database"}, "values": {"unscreened_plasma_energy_of_free_electrons_eV": 7.25, "least_unscreened_plasma_energy_over_polarisations_eV": 6.57, "polarisation_of_plasmon_and_onset": "in the direction in which the crystal conducts best", "lowest_plasmon_eV": 12.25, "interband_onset_eV": null, "reflectance_percent": {"450 nm": 84, "550 nm": 84, "633 nm": 83, "650 nm": 83}, "permittivity_at_633_nm": {"ε1": -38, "ε2": 29}, "interband_ε2": {"0.5 eV": 138, "0.75 eV": 87, "1 eV": 73, "1.25 eV": 70, "1.5 eV": 58, "2 eV": 27, "3 eV": 8.9, "5 eV": 2.0}, "plasmonic_quality_−ε1/ε2_at_633_nm": 1.3, "colour_CIELAB": {"L*": 93, "a*": 0, "b*": 0, "C*": 0}, "sunlight_absorbed_by_an_opaque_piece_percent": 17, "daylight_through_a_10_nm_film_percent": 11, "width_of_hyperbolic_range_eV": 0.0, "absorption_of_a_small_sphere_in_water_um2_per_um3": {"400 to 700 nm": 5.3, "700 to 1350 nm": 1.6}, "mean_interband_ε2_from_800_to_2500_nm": 81}, "ground_state": {"method": "r²SCAN", "program": "dft", "energy_above_hull_meV_per_atom": 85, "magnetic_order": "none"}, "notes_on_the_results": {"notes": ["The free electrons' plasma energy is 7.25 eV (7.7 at 32° from c, 7.4 along b and 6.6 at 16° from a). The plasmon is given for light polarised in the direction in which the crystal conducts best. With the transitions between bands, the lowest plasmon lies at 12.25 eV, where that polarisation's ε₁ rises through zero and ε₂, with the free electrons' part, is 0.17.", "For light polarised in the direction in which the crystal conducts best, the ε₂ of the transitions between bands is already over 1 at 0.3 eV, the lowest energy that is looked at, so no onset is given. A clear window, in which it stays under 1 just above the plasmon, is looked for only where the plasmon lies under 5 eV.", "At 633 nm, depending on the polarisation, the reflectance runs from 81 to 86%, a contrast of 5 points.", "The absorption of a small sphere of it in water has no strong, clear peak between 0.5 and 5 eV, but rises to 75 μm² per μm³ by 5 eV. The sphere's plasmon needs ε₁ near −3.5 and a small ε₂.", "The remaining notes are on the crystal's structure and ground state.", "The crystal's relaxation moved far from the starting structure."]}, "run_times": {"this_property": ["r²SCAN single point with independent-particle optics (7 atoms, 392 k-points, 196-point k-mesh for the optics, 97 bands, k·p interpolation between the k-points): 1.8 min on 4 vCPUs (AMD EPYC)."]}}